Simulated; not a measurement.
{"formula": "Ba3Se", "space_group": "R-3m", "property": "magnetic ground state among collinear orders", "method": {"name": "r²SCAN+rVV10", "program": "dft", "known_error": "On metals with no moment on V to Ni or in an f shell in our tests, it told rightly whether a magnet has a net moment or is an antiferromagnet in 4 of 7, gave moments to 7 of 18 that have no magnetic order, and made weak magnets' moments several times too large. Its competing phases and elements may have used any of our builds. Put on one zero, their energies agreed within 0.13 meV per atom in nine of ten, but about one magnetic run in fifty ended in another state."}, "notes": ["The moments are spins alone, and a site's is that within a sphere whose radius is about 0.4 of its atom's shortest bond.", "A label such as Ba1 counts that element's sites, in the structure's order.", "r²SCAN+rVV10 can give a metal moments that are too large, or that the real one lacks, and can choose the wrong order."], "caution": "Some of these results are doubtful; see the notes after them.", "values": {"magnetic_order": "antiferromagnetic", "kind_of_order_is_decided_in_this_method": true, "net_moment_μB_per_formula_unit": 0.0, "site_moments_μB": {"Ba1": [0.26, -0.26]}}, "structure": {"cell": {"a": 4.572, "c": 35.138}, "sites": [["Ba", "3a", 0, 0, 0], ["Ba", "6c", 0, 0, 0.2215], ["Se", "3b", 0, 0, 0.5]], "relaxed_in": "r²SCAN+rVV10", "starting_structure": "a calculated one from the Alexandria database"}, "ground_state": {"method": "r²SCAN+rVV10", "program": "dft", "energy_above_hull_meV_per_atom": 79}, "notes_on_the_results": {"notes": ["By their coarse meshes of k-points, the list's energies can be several meV off.", "Spins are opposed in 1/3 of the Ba1–Ba1 pairs at 4.57 Å. The spins form (011) layers 1.3 Å apart, two up and two down.", "This is the lowest state found from seven collinear starts. The list's distances and energies, per magnetic atom, are from rougher runs with fewer k-points, on the structure relaxed from parallel spins. With the two compared states relaxed and with the full k-points, this state lies 16.1 meV per magnetic atom below parallel spins. The order that is lowest in the list has no final run to set against this one, so the pattern of the opposed spins is in doubt. The list leaves out further states, from +28 up. The atoms that count as magnetic here are 1/3 of the Ba.", "In its magnetic order, a distortion strains the crystal by up to 0.4% and shifts atoms by up to 0.05 Å, which is averaged out in the structure that is given."]}}